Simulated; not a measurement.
{"formula": "NdB3O6", "space_group": "C2/c", "property": "point defect", "of": {"defect": "Mg on Nd's site"}, "method": {"name": "DD-RSH-CAM supercell at one k-point, with the atoms held where r²SCAN left them after a search in PBEsol, and corrected for its size", "program": "VASP 6.6.1, with our DFT code for the band gap and the permittivities, and pydefect 0.10.1 for the correction", "known_error": "Four deep acceptors' levels were 0.4 to 1.2 eV deeper than measured."}, "notes": ["Charges from +1 to −1 were calculated, in a supercell of 80 atoms whose images lie 9.8 Å apart. There, at one mean-value k-point, away from Γ, VASP relaxed nine defect structures with PBEsol, and then, with r²SCAN, the best at each charge that the defect held. A relaxation stops, often at its first step in the second functional, once it is predicted to gain under 4 meV more in the first or 8 meV in the second, and that gain is counted. One that runs out of steps may have up to 50 meV left. The size correction (after Kumagai and Oba) uses a static permittivity of 7.7 to 8.6 by axis.", "This Mg has no valence electron left to give once the defect's charge is −1, so at +1 the further holes are on the host's atoms. Only the nearest neighbours are listed, so longer bonds may be left out.", "The remaining notes are on the crystal's structure and ground state.", "A real form can lie above another if it is made at high pressure or temperature. DFT can also misrank two forms, as r²SCAN puts rutile above anatase, and hcp Co above bcc.", "Nd is calculated as trivalent, with its 4f electrons held in the core, so their moment and levels are left out. Its PAW file is pslibrary's, regenerated with an added f projector that was set by agreement with VASP.", "The gap in r²SCAN is usually too narrow, but the 4f levels that are left out, above all Pr's and Tb's, can really lie inside a wide gap, and make the real one narrower still."], "caution": "Some of these results are doubtful; see the notes after them.", "structure": {"cell": {"a": 9.8, "b": 8.102, "c": 6.37, "beta": 126.56}, "sites": [["Nd", "4e", 0, 0.1984, 0.25], ["B", "4e", 0, 0.7791, 0.25], ["B", "8f", 0.2254, 0.433, 0.0839], ["O", "8f", 0.1022, 0.3123, 0.9926], ["O", "8f", 0.1056, 0.1118, 0.712], ["O", "8f", 0.2006, 0.4121, 0.5009]], "relaxed_in": "r²SCAN", "starting_structure": "a measured one from the Crystallography Open Database"}, "values": {"host_band_gap_eV": 9.58, "stable_charges": [1, 0, -1], "further_charges_may_be_stable": true, "transition_levels": [{"charges": "+1/0", "above_valence_band_eV": 1.25, "below_conduction_band_eV": 8.33}, {"charges": "0/-1", "above_valence_band_eV": 2.48, "below_conduction_band_eV": 7.1}]}, "ground_state": {"method": "r²SCAN", "program": "our DFT code", "energy_above_hull_meV_per_atom": 11, "magnetic_order_without_4f_moments": "none"}, "notes_on_the_results": {"notes": ["VASP then ran DD-RSH-CAM on four of the defect's structures and on the perfect cell, with the atoms held. Those are the states that were stable in r²SCAN or might become so, and the hybrid hasn't tested any other charge. The valence-band top is the perfect cell's highest level, moved by r²SCAN's step from its k-point to the true top, and the gap of 9.6 eV is DD-RSH-CAM's by our DFT code. The 4f electrons of Nd are held in the core, so any band edge, level or trapping that they would bring is left out. DD-RSH-CAM's share of exact exchange falls from 100% at short range to 32% at long range, which is the inverse of the crystal's electronic permittivity, and is half way between at 0.3 Å.", "As the Fermi level rises through the gap, the defect's charge goes from +1 to 0, then −1. (+1/0) lies 1.25 eV above the valence-band top and 8.33 eV below the conduction-band bottom. (0/−1) lies 2.48 eV above the valence-band top and 7.10 eV below the conduction-band bottom.", "Counting from the valence-band top, the study from r²SCAN's energies, in HSE06's gap of 7.4 eV, has (0/−1) at 1.71 eV. That puts (0/−1) 5.67 eV below HSE06's conduction-band bottom. That study's energy at a charge of 0 isn't plain r²SCAN's, whose self-interaction tends to spread a carrier. The trapped hole's energy is taken from its orbital, as calculated in the same structure without that carrier.", "At a charge of −1, it has 6 O at 2.00 to 2.67 Å, where Nd had 10 O at 2.38 to 2.78 Å (of which 4 O are now 2.80 to 3.40 Å away), and lies 0.5 Å off the site. At a charge of 0, with one unpaired electron and 82% of the atoms' spin on one O, it has 5 O at 1.94 to 2.46 Å, where Nd had 10 O at 2.38 to 2.78 Å (of which 5 O are now 2.77 to 3.35 Å away), and lies 0.7 Å off the site. At a charge of +1, it has 5 O at 1.95 to 2.71 Å, where Nd had 10 O at 2.38 to 2.78 Å (of which 5 O are now 2.78 to 3.20 Å away), and lies 0.6 Å off the site, and 2 O atoms have moved 0.7 to 0.8 Å off their sites, and two O have formed a bond of 1.52 Å.", "At a charge of +1, DD-RSH-CAM leaves a force of 1.5 eV/Å, net of any in the perfect cell, on an atom, so that state might gain up to some tenths of an eV by relaxing. With self-interaction taken out, the study in r²SCAN traps a hole 1.71 eV from the valence-band top, at a charge of 0. Methods can differ by half an eV or more on such a carrier, even on one structure.", "No starting structure put a second hole into the first one's distortion, so a state with two may lie lower than any here, which would deepen its level or add one.", "In the study in r²SCAN, the last hole at a charge of +1 is bound hardly more deeply, if at all, than one that traps itself in the perfect crystal, which gains 0.61 eV with its self-interaction avoided. So it may belong or pass to the host, and that charge may not be stable. In our tests on nine oxides of Zn, Cd or main-group metals, DD-RSH-CAM's gap was always wider than the measured one, by 0.7 eV on average. So this gap may be too wide, and levels may lie nearer one edge or both than is given.", "The remaining notes are on the crystal's structure and ground state.", "The crystal lies 11 meV per atom above another structure of this formula, one from the Materials Project in space group Pnma."]}, "run_times": {"this_property": ["Our DFT code, r²SCAN DFPT permittivity and Born charges with their ground state (20 atoms, 48 k-points): 57 s on 16 vCPUs (AMD EPYC).", "Our DFT code, RPA@r²SCAN dielectric matrix at one q-point with its ground state (20 atoms, 3 k-points, 847 empty bands, 150 eV screening cutoff): 12 s on 16 vCPUs (Intel Xeon).", "Our DFT code, DD-RSH-CAM single point (20 atoms, 3×3×3 k-mesh): 32 s on 16 vCPUs (Intel Xeon).", "Our DFT code, DD-RSH-CAM's screened stand-in single point with band energies (20 atoms, 3×3×3 k-mesh, bands at 5 k-points): 79 s on 16 vCPUs (Intel Xeon).", "Our DFT code, r²SCAN single point (20 atoms, 48 k-points): 6 s on 4 vCPUs (AMD EPYC).", "Our DFT code, HSE06 single point with band energies (20 atoms, 3×3×3 k-mesh, bands at 5 k-points): 58 s on 16 vCPUs (AMD EPYC).", "Our DFT code, r²SCAN single point with band energies (20 atoms, 100 k-points, bands at 4 k-points): 16 s on 4 vCPUs (AMD EPYC).", "Our DFT code, r²SCAN DFPT Γ-point phonons, permittivity and Born charges with their ground state (20 atoms, 48 k-points): 4.6 min on 16 vCPUs (AMD EPYC).", "pydefect, finite-size charge corrections, 18 runs: 1 to 4 s each on 4 vCPUs, summing to 44 s.", "Its runs, timed or not, include those on the perfect crystal, and the semilocal search for the defect's structures."]}}